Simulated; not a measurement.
{"formula": "LiCoO2", "space_group": "R-3m", "property": "the electronic and static permittivities, Born charges and optical vibrations at Γ", "method": {"name": "a repeat of the dielectric response, starting from the crystal as relaxed in r²SCAN+U (U = 2.3 eV on Co)", "program": "VASP 6.6.1", "the_first_calculation_was_run_in": "r²SCAN+U", "as_run": ["The repeat took the electronic permittivity from our DFT code, so it doesn't test that."], "by_quantity": ["static permittivity: r²SCAN+U; with our DFT code's ε∞"], "the_first_calculation_in_general": "Perturbation theory gives the electronic permittivity and, except in most magnets, the Born charges. Where it can't take the ground state's functional, another stands in. Harmonic vibrations give the ions' part. Against measurements, r²SCAN's electronic permittivity was typically 5% off (HSE06's 2%), at worst 31% high or 66% low, and the top frequency 3%. Across 120 crystals, r²SCAN's static permittivity was typically 4% off below 20, and 21% above. Our DFT code gives the electrons' response and force constants. A repeat uses VASP. Our own scripts take slopes where runs give only forces or Berry phases, impose symmetry and sum rules, find the modes, and apply Gonze and Lee's formulas."}, "notes": ["The repeat took the electronic permittivity from our DFT code, so it doesn't test that."], "structure": {"cell": {"a": 2.807, "c": 14.002}, "sites": [["Li", "3a", 0, 0, 0], ["Co", "3b", 0, 0, 0.5], ["O", "6c", 0, 0, 0.2398]], "relaxed_in": "r²SCAN+U (U = 2.3 eV on Co)", "starting_structure": "a measured one from the Crystallography Open Database"}, "values": {"static_permittivity": "11.4 (with our DFT code's ε∞)", "lowest_optical_vibration_at_Γ_in_cm⁻¹": 266, "highest_vibration_at_Γ_without_the_longitudinal_shift_in_cm⁻¹": 621, "highest_vibration_at_Γ_with_the_longitudinal_shift_in_cm⁻¹": 713}, "notes_on_the_results": {"notes": ["The electronic permittivity wasn't repeated. The second code's response to finite fields didn't converge.", "VASP calculated the Born charges from Berry phases, and the vibrations at Γ from displacements, in r²SCAN+U, for the crystal as our DFT code relaxed it.", "Born charges in e, as means over directions: Li +1.29 (principal values +1.12, +1.12 and +1.63), Co +2.30 (principal values +1.03, +2.93 and +2.93), O −1.79 (principal values −2.03, −2.03 and −1.33).", "Optical vibrations at Γ, without the longitudinal shift, in cm⁻¹: 266* (×2), 435*, 509 (×2), 563* (×2), 616*, 621. Those marked * are infrared-active. The lowest one's kinetic energy is 93% Li, and the highest one's 100% O. With our DFT code's electronic permittivity, the highest frequency with the field of a long polar wave is 713 cm⁻¹.", "With our DFT code's electronic part, whose mean is 5.29, VASP's charges and vibrations give a static permittivity of 12.9 in the plane of a and b and 8.39 along c, with a mean of 11.4. The polar vibrations' mean frequency, weighted by what each adds and taken over inverse squares, is 358 cm⁻¹."]}, "run_times": {"this_calculation": ["VASP, r²SCAN+U finite-field permittivity and Born charges with their ground state, with its SCF unconverged (4 atoms, 8×8×8 k-mesh): 6.1 min on 16 vCPUs (AMD EPYC).", "VASP, r²SCAN+U forces in one displaced cell for Γ phonons, 6 runs (4 atoms, 500 k-points): 36 to 50 s each on 16 vCPUs (AMD EPYC), summing to 4.0 min.", "VASP, r²SCAN+U single point with Berry-phase polarisation, 5 runs (4 atoms, 10×10×10 k-mesh): 59 to 97 s each on 16 vCPUs, summing to 6.6 min.", "Together these used 4.4 vCPU-hours."]}}